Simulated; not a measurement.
{"material": "Mo₂B on GaAs(110)", "family": "metallic compounds on III–V and II–VI semiconductors", "design": {"semiconductor": "GaAs", "face": "(110)", "contact": "Mo2B"}, "name": "Mo₂B on GaAs(110)", "semiconductor": "GaAs", "semiconductor_face": "(110)", "contact": "Mo2B", "contact_structure": "relaxed from COD 1511240", "contact_space_group": "I4/mcm", "spin": "none, so any magnetic order is left out", "terminating_element": null, "segregated_element": null, "method": "Periodic cells of alternating semiconductor and contact, each with two interfaces and its own orientation of the contact, which takes the strain. The learned potential PET-MAD chose each cell's endings and arrangement. Our DFT code then relaxed all but the semiconductor's middle in r²SCAN (PAW, 480 eV). A barrier joins r²SCAN's Fermi level to the bulk's HSE06 band edges through the electrostatic potential in that middle, with spin–orbit coupling in the valence edge. It and the interface energy are means of the cell's two interfaces. The interface energy is against the bulk semiconductor and the strained contact, whose strain energy is the learned potential's, at the chemical potentials given, which are in the middle of any range that is left free, and against the pure element for any added atoms. That with no reservoir has each cell at the potentials that favour it least, of those that the two crystals allow. A relaxation has settled once its forces are under 0.12 eV/Å and the next step promises under 0.03 eV, or once they are under 0.35 eV/Å and two steps have gained under 0.03 eV.", "check_against_measurements": {"summary": "This method failed its comparison with measurements on such contacts. Against 47 published barriers of cleanly laid contacts on III–V crystals, nearly all pure metals and two on an antimony-covered face, it was 0.30 eV off (root mean square), and 0.19 eV too low on average. The difference between two contacts on one crystal was 0.22 eV off, which is worse than the 0.17 eV of predicting none, though the difference between two semiconductors under one metal did beat that. These compounds, the ordered alloys and interface energies are unchecked. So these values are this method's, and aren't known to be a real contact's.", "properties": {}}, "notes": ["arsenic's chemical potential is against its layers as r²SCAN relaxed them, which lie much further apart than in grey arsenic", "every interface is clean and at 0 K; the search lets the outer 3 to 4 Å of each crystal mix, which for a reactive metal can take up most or all of the contact, as that may be only 11 Å thick", "the search is short and can miss the lowest arrangement, and the barriers have no image lowering or band bending", "the k-mesh is shifted to leave out the zone's centre, so states at a band's very edge aren't sampled; a negative barrier means that the Fermi level lies in the band, and its size is rough", "VASP supplied the band edges' small steps from the k-mesh to the true extrema, and the spin–orbit shift"], "caution": "Some of these results are doubtful; see the notes after them.", "electron_barrier_eV": 0.53, "hole_barrier_eV": 0.69, "hse06_band_gap_eV": 1.23, "interface_energy_J_per_m2": 1.62, "interface_energy_with_no_reservoir_J_per_m2": 1.84, "values_are": "means over the cells", "cells_without_a_result": 0, "barrier_standard_error_eV": 0.11, "barrier_standard_error_is": "from these cells' scatter", "chemical_potentials_against_the_elements_eV": {"Ga": -0.45, "As": -0.45, "Mo": -0.25, "B": -0.49}, "cells": [{"contact_face": "(001)", "contact_strains_percent": [2.4, -3.5], "area_angstrom2": 90.9, "formula": "As63B32Ga60Mo72", "electron_barrier_eV": 0.27, "hole_barrier_eV": 0.96, "interface_energy_J_per_m2": 1.54, "rough_electron_barriers_at_the_semiconductors_upper_and_lower_faces_from_the_field_in_its_middle_eV": [0.36, 0.18], "k_mesh": [4, 2, 1], "largest_force_eV_per_angstrom": 0.05, "relaxation_settled": true, "thickest_mixed_layer_angstrom": 0.0, "contact_atoms": 104, "contact_atoms_over_3.6_angstrom_from_the_semiconductors": 68, "structure_from_the_learned_potential": {"lattice_angstrom": [[-8.019, 0.0, 0.0], [-4.01, -11.341, 0.0], [-3.181, 0.326, 44.577]], "species": ["B", "B", "B", "B", "B", "B", "Mo", "Mo", "Mo", "Mo", "Mo", "Mo", "Mo", "Mo", "Mo", "Mo", "Mo", "Mo", "B", "B", "As", "As", "As", "As", "As", "Ga", "Ga", "Ga", "Ga", "Ga", "Ga", "Ga", "Ga", "As", "As", "As", "As", "As", "As", "As", "As", "Ga", "Ga", "Ga", "Ga", "Ga", "Ga", "Ga", "Ga", "As", "As", "As", "As", "Ga", "As", "Ga", "As", "Ga", "As", "Ga", "As", "Ga", "As", "Ga", "As", "Ga", "As", "Ga", "As", "Ga", "As", "Ga", "As", "Ga", "As", "Ga", "As", "Ga", "As", "Ga", "As", "Ga", "As", "Ga", "As", "Ga", "As", "Ga", "As", "Ga", "As", "Ga", "As", "Ga", "As", "Ga", "As", "Ga", "As", "Ga", "As", "Ga", "As", "Ga", "As", "Ga", "As", "Ga", "As", "As", "As", "As", "As", "Ga", "Ga", "Ga", "Ga", "Ga", "Ga", "Ga", "Ga", "As", "As", "As", "As", "As", "Ga", "As", "As", "Ga", "As", "Ga", "Ga", "Ga", "Ga", "Ga", "As", "Ga", "As", "As", "As", "As", "As", "Mo", "Mo", "Mo", "Mo", "Mo", "Mo", "Mo", "Mo", "Mo", "Mo", "Mo", "Mo", "B", "B", "B", "B", "B", "B", "Mo", "Mo", "Mo", "Mo", "Mo", "Mo", "Mo", "Mo", "Mo", "Mo", "Mo", "Mo", "B", "B", "B", "B", "B", "B", "Mo", "Mo", "Mo", "Mo", "Mo", "Mo", "Mo", "Mo", "Mo", "Mo", "Mo", "Mo", "B", "B", "B", "B", "B", "B", "Mo", "Mo", "Mo", "Mo", "Mo", "Mo", "Mo", "Mo", "Mo", "Mo", "Mo", "Mo", "B", "B", "B", "B", "B", "B", "Mo", "Mo", "Mo", "Mo", "Mo", "Mo", "Mo", "Mo", "Mo", "Mo", "Mo", "Mo"], "cartesian_positions_angstrom": [[-2.628, -5.537, -17.764], [-6.595, -9.276, -17.647], [-6.616, -1.721, -17.593], [-10.578, -9.306, -17.366], [-2.625, -1.728, -17.372], [-6.604, -5.479, -17.31], [-2.03, -3.726, -16.442], [-8.669, -6.086, -16.393], [-0.624, -1.098, -16.368], [-4.623, -2.338, -16.341], [-4.5, -4.944, -16.342], [-3.164, -7.367, -16.327], [-7.196, -11.109, -16.309], [-5.982, -7.453, -16.274], [-7.281, -3.521, -16.265], [-8.548, -8.736, -16.229], [-5.983, 0.12, -16.23], [-4.549, -9.825, -16.205], [-2.615, -1.763, -15.509], [-6.632, -5.472, -15.441], [-2.418, -5.468, -14.594], [-10.486, -9.193, -14.558], [-6.476, -9.412, -14.473], [-9.034, -2.714, -14.405], [-5.658, -3.694, -14.333], [-4.489, -0.763, -14.241], [-7.773, -7.007, -14.232], [-4.683, -6.591, -14.204], [-7.456, -0.374, -14.15], [-10.228, -8.567, -12.104], [-1.76, -2.585, -12.026], [-6.2, -8.753, -11.978], [-5.855, -2.836, -11.965], [-3.89, -1.382, -11.977], [-4.268, -7.242, -11.928], [-8.143, -7.283, -11.899], [-7.742, -1.249, -11.861], [-1.996, -4.238, -10.178], [-6.024, -4.287, -10.04], [-10.012, -9.878, -10.021], [-6.014, -10.041, -9.959], [-4.03, -5.666, -10.044], [-8.043, -5.663, -10.032], [-4.042, -0.003, -9.949], [-7.933, 0.053, -9.843], [-2.021, -2.881, -8.06], [-6.004, -8.5, -8.022], [-6.024, -2.86, -8.007], [-9.999, -8.476, -8.001], [-3.99, -7.076, -8.04], [-8.003, -7.07, -8.032], [-4.027, -1.46, -8.008], [-8.028, -1.471, -7.978], [-8.019, -5.671, -6.015], [-10.024, -9.924, -6.015], [-4.01, -5.671, -6.015], [-6.015, -9.924, -6.015], [-4.01, 0.0, -6.015], [-6.015, -4.253, -6.015], [0.0, 0.0, -6.015], [-2.005, -4.253, -6.015], [-6.015, -2.835, -4.01], [-8.019, -7.088, -4.01], [-2.005, -2.835, -4.01], [-4.01, -7.088, -4.01], [-6.015, -8.506, -4.01], [-4.01, -1.418, -4.01], [-10.024, -8.506, -4.01], [-8.019, -1.418, -4.01], [-4.01, 0.0, -2.005], [-6.015, -4.253, -2.005], [0.0, 0.0, -2.005], [-2.005, -4.253, -2.005], [-4.01, -5.671, -2.005], [-6.015, -9.924, -2.005], [-8.019, -5.671, -2.005], [-10.024, -9.924, -2.005], [-6.015, -8.506, 0.0], [-4.01, -1.418, 0.0], [-10.024, -8.506, 0.0], [-8.019, -1.418, 0.0], [-2.005, -2.835, 0.0], [-4.01, -7.088, 0.0], [-6.015, -2.835, 0.0], [-8.019, -7.088, 0.0], [-4.01, -5.671, 2.005], [-6.015, -9.924, 2.005], [-8.019, -5.671, 2.005], [-10.024, -9.924, 2.005], [0.0, 0.0, 2.005], [-2.005, -4.253, 2.005], [-4.01, 0.0, 2.005], [-6.015, -4.253, 2.005], [-2.005, -2.835, 4.01], [-4.01, -7.088, 4.01], [-6.015, -2.835, 4.01], [-8.019, -7.088, 4.01], [-10.024, -8.506, 4.01], [-8.019, -1.418, 4.01], [-6.015, -8.506, 4.01], [-4.01, -1.418, 4.01], [0.0, 0.0, 6.015], [-2.005, -4.253, 6.015], [-4.01, 0.0, 6.015], [-6.015, -4.253, 6.015], [-8.019, -5.671, 6.015], [-10.024, -9.924, 6.015], [-4.01, -5.671, 6.015], [-6.015, -9.924, 6.015], [-4.006, -1.455, 7.982], [-8.0, -1.464, 8.006], [-4.036, -7.079, 8.015], [-8.026, -7.08, 8.033], [-6.02, -8.501, 8.011], [-1.994, -2.858, 8.025], [-10.05, -8.493, 8.032], [-6.006, -2.879, 8.054], [-4.036, 0.059, 9.869], [-4.058, -5.626, 9.976], [-8.014, -0.066, 9.994], [-7.953, -5.616, 10.005], [-5.974, -10.004, 9.976], [-10.05, -9.946, 10.036], [-2.025, -4.308, 10.038], [-6.011, -4.168, 10.183], [-7.85, -7.272, 11.824], [-2.24, -2.693, 11.826], [-4.167, -1.243, 11.88], [-3.862, -7.186, 11.873], [-5.836, -8.621, 11.951], [-8.21, -1.428, 12.05], [-9.885, -8.589, 12.07], [-6.116, -2.734, 12.341], [-7.345, -6.843, 14.123], [-3.692, -0.298, 14.135], [-3.832, -6.514, 14.16], [-2.731, -3.053, 14.299], [-1.028, -0.894, 14.336], [-5.878, -4.756, 14.436], [-9.55, -5.314, 14.476], [-5.765, -9.03, 14.493], [-9.825, -9.031, 14.58], [-5.993, -1.502, 14.715], [-7.794, -8.444, 16.234], [-3.828, -4.617, 16.24], [-6.386, -10.822, 16.248], [-3.802, -9.511, 16.249], [-5.231, -7.091, 16.295], [-9.219, -10.898, 16.309], [-10.379, -7.059, 16.303], [-9.179, -3.302, 16.314], [-7.795, -5.683, 16.348], [-3.898, -1.976, 16.364], [-6.414, -3.269, 16.448], [-7.711, -0.831, 16.46], [-1.807, -1.394, 17.35], [-9.8, -8.964, 17.397], [-5.758, -5.2, 17.472], [-5.802, -8.975, 17.598], [-9.802, -5.167, 17.643], [-5.773, -1.396, 17.743], [-3.75, -8.368, 18.633], [-2.41, -3.219, 18.67], [-7.848, -9.558, 18.655], [-9.154, -7.132, 18.675], [-5.158, -10.916, 18.688], [-3.818, -5.797, 18.664], [-6.447, -7.026, 18.689], [-10.441, -10.774, 18.712], [-3.713, -0.778, 18.707], [-5.118, -3.354, 18.727], [-7.741, -4.578, 18.728], [-7.857, -2.012, 18.743], [-9.803, -5.179, 19.679], [-5.784, -1.393, 19.692], [-5.788, -8.966, 19.677], [-5.789, -5.192, 20.076], [-1.778, -1.4, 20.111], [-9.797, -8.954, 20.083], [-3.85, -1.998, 21.095], [-3.849, -9.552, 21.082], [-7.859, -5.791, 21.093], [-9.165, -3.377, 21.098], [-9.156, -10.926, 21.098], [-5.148, -7.156, 21.075], [-3.718, -4.589, 21.082], [-7.727, -0.788, 21.109], [-7.727, -8.37, 21.084], [-6.434, -3.213, 21.104], [-6.428, -10.762, 21.093], [-10.439, -6.991, 21.081], [-5.789, -5.189, 22.069], [-1.78, -1.396, 22.073], [-9.799, -8.958, 22.073], [-9.8, -5.186, 22.506], [-5.789, -1.393, 22.51], [-5.786, -8.96, 22.502], [-7.864, -1.999, 23.486], [-7.86, -9.554, 23.498], [-3.856, -5.788, 23.474], [-5.143, -3.375, 23.472], [-5.15, -10.929, 23.495], [-9.162, -7.163, 23.488], [-7.73, -4.584, 23.481], [-3.714, -0.792, 23.486], [-3.715, -8.366, 23.494], [-2.423, -3.203, 23.485], [-10.443, -10.758, 23.496], [-6.433, -6.993, 23.486], [-9.801, -5.18, 24.459], [-5.789, -1.391, 24.466], [-5.79, -8.966, 24.481], [-5.795, -5.192, 24.892], [-1.779, -1.397, 24.893], [-9.79, -8.953, 24.921], [-3.848, -1.994, 25.872], [-3.826, -9.558, 25.928], [-7.886, -5.796, 25.876], [-9.176, -3.353, 25.891], [-9.153, -10.915, 25.888], [-5.133, -7.155, 25.879], [-3.722, -4.565, 25.862], [-7.754, -0.778, 25.893], [-7.723, -8.37, 25.933], [-6.47, -3.214, 25.829], [-6.424, -10.788, 25.905], [-10.428, -6.99, 25.897]]}, "structure_relaxed_in_r2scan": {"lattice_angstrom": [[-8.019, 0.0, 0.0], [-4.01, -11.341, 0.0], [-3.2, 0.332, 44.564]], "species": ["B", "B", "B", "B", "B", "B", "Mo", "Mo", "Mo", "Mo", "Mo", "Mo", "Mo", "Mo", "Mo", "Mo", "Mo", "Mo", "B", "B", "As", "As", "As", "As", "As", "Ga", "Ga", "Ga", "Ga", "Ga", "Ga", "Ga", "Ga", "As", "As", "As", "As", "As", "As", "As", "As", "Ga", "Ga", "Ga", "Ga", "Ga", "Ga", "Ga", "Ga", "As", "As", "As", "As", "Ga", "As", "Ga", "As", "Ga", "As", "Ga", "As", "Ga", "As", "Ga", "As", "Ga", "As", "Ga", "As", "Ga", "As", "Ga", "As", "Ga", "As", "Ga", "As", "Ga", "As", "Ga", "As", "Ga", "As", "Ga", "As", "Ga", "As", "Ga", "As", "Ga", "As", "Ga", "As", "Ga", "As", "Ga", "As", "Ga", "As", "Ga", "As", "Ga", "As", "Ga", "As", "Ga", "As", "Ga", "As", "As", "As", "As", "As", "Ga", "Ga", "Ga", "Ga", "Ga", "Ga", "Ga", "Ga", "As", "As", "As", "As", "As", "Ga", "As", "As", "Ga", "As", "Ga", "Ga", "Ga", "Ga", "Ga", "As", "Ga", "As", "As", "As", "As", "As", "Mo", "Mo", "Mo", "Mo", "Mo", "Mo", "Mo", "Mo", "Mo", "Mo", "Mo", "Mo", "B", "B", "B", "B", "B", "B", "Mo", "Mo", "Mo", "Mo", "Mo", "Mo", "Mo", "Mo", "Mo", "Mo", "Mo", "Mo", "B", "B", "B", "B", "B", "B", "Mo", "Mo", "Mo", "Mo", "Mo", "Mo", "Mo", "Mo", "Mo", "Mo", "Mo", "Mo", "B", "B", "B", "B", "B", "B", "Mo", "Mo", "Mo", "Mo", "Mo", "Mo", "Mo", "Mo", "Mo", "Mo", "Mo", "Mo", "B", "B", "B", "B", "B", "B", "Mo", "Mo", "Mo", "Mo", "Mo", "Mo", "Mo", "Mo", "Mo", "Mo", "Mo", "Mo"], "cartesian_positions_angstrom": [[-2.614, -5.546, -17.75], [-6.592, -9.284, -17.634], [-6.61, -1.721, -17.54], [-10.578, -9.314, -17.375], [-2.611, -1.732, -17.388], [-6.602, -5.516, -17.336], [-2.011, -3.733, -16.428], [-8.674, -6.112, -16.398], [-0.6, -1.093, -16.361], [-4.605, -2.379, -16.35], [-4.498, -4.949, -16.376], [-3.179, -7.375, -16.304], [-7.182, -11.127, -16.295], [-5.978, -7.478, -16.251], [-7.258, -3.579, -16.288], [-8.556, -8.719, -16.225], [-5.945, 0.145, -16.238], [-4.556, -9.864, -16.199], [-2.596, -1.766, -15.521], [-6.632, -5.5, -15.483], [-2.364, -5.47, -14.566], [-10.484, -9.181, -14.553], [-6.476, -9.413, -14.489], [-9.012, -2.726, -14.416], [-5.612, -3.682, -14.313], [-4.472, -0.787, -14.258], [-7.82, -6.919, -14.219], [-4.719, -6.45, -14.185], [-7.422, -0.336, -14.155], [-10.261, -8.534, -12.133], [-1.767, -2.562, -12.027], [-6.22, -8.771, -12.011], [-5.883, -2.835, -11.943], [-3.914, -1.379, -11.976], [-4.311, -7.219, -11.942], [-8.149, -7.275, -11.898], [-7.744, -1.219, -11.871], [-2.006, -4.23, -10.17], [-6.039, -4.289, -10.012], [-10.02, -9.856, -10.025], [-6.021, -10.029, -9.949], [-4.04, -5.667, -10.058], [-8.055, -5.669, -10.041], [-4.055, 0.004, -9.964], [-7.939, 0.061, -9.848], [-2.031, -2.877, -8.07], [-6.007, -8.49, -8.029], [-6.03, -2.856, -8.01], [-10.002, -8.473, -8.008], [-3.992, -7.07, -8.032], [-8.009, -7.065, -8.02], [-4.036, -1.45, -8.005], [-8.035, -1.464, -7.973], [-8.019, -5.671, -6.015], [-10.024, -9.924, -6.015], [-4.01, -5.671, -6.015], [-6.015, -9.924, -6.015], [-4.01, 0.0, -6.015], [-6.015, -4.253, -6.015], [0.0, 0.0, -6.015], [-2.005, -4.253, -6.015], [-6.015, -2.835, -4.01], [-8.019, -7.088, -4.01], [-2.005, -2.835, -4.01], [-4.01, -7.088, -4.01], [-6.015, -8.506, -4.01], [-4.01, -1.418, -4.01], [-10.024, -8.506, -4.01], [-8.019, -1.418, -4.01], [-4.01, 0.0, -2.005], [-6.015, -4.253, -2.005], [0.0, 0.0, -2.005], [-2.005, -4.253, -2.005], [-4.01, -5.671, -2.005], [-6.015, -9.924, -2.005], [-8.019, -5.671, -2.005], [-10.024, -9.924, -2.005], [-6.015, -8.506, 0.0], [-4.01, -1.418, 0.0], [-10.024, -8.506, 0.0], [-8.019, -1.418, 0.0], [-2.005, -2.835, 0.0], [-4.01, -7.088, 0.0], [-6.015, -2.835, 0.0], [-8.019, -7.088, 0.0], [-4.01, -5.671, 2.005], [-6.015, -9.924, 2.005], [-8.019, -5.671, 2.005], [-10.024, -9.924, 2.005], [0.0, 0.0, 2.005], [-2.005, -4.253, 2.005], [-4.01, 0.0, 2.005], [-6.015, -4.253, 2.005], [-2.005, -2.835, 4.01], [-4.01, -7.088, 4.01], [-6.015, -2.835, 4.01], [-8.019, -7.088, 4.01], [-10.024, -8.506, 4.01], [-8.019, -1.418, 4.01], [-6.015, -8.506, 4.01], [-4.01, -1.418, 4.01], [0.0, 0.0, 6.015], [-2.005, -4.253, 6.015], [-4.01, 0.0, 6.015], [-6.015, -4.253, 6.015], [-8.019, -5.671, 6.015], [-10.024, -9.924, 6.015], [-4.01, -5.671, 6.015], [-6.015, -9.924, 6.015], [-4.001, -1.444, 7.98], [-7.99, -1.457, 8.0], [-4.031, -7.07, 8.008], [-8.022, -7.071, 8.031], [-6.015, -8.489, 8.015], [-1.987, -2.848, 8.026], [-10.046, -8.482, 8.039], [-5.996, -2.876, 8.066], [-4.023, 0.086, 9.869], [-4.054, -5.639, 9.997], [-8.0, -0.058, 9.997], [-7.94, -5.618, 10.03], [-5.956, -9.984, 9.966], [-10.046, -9.926, 10.031], [-2.017, -4.315, 10.011], [-5.996, -4.157, 10.188], [-7.849, -7.266, 11.842], [-2.224, -2.712, 11.809], [-4.132, -1.218, 11.866], [-3.857, -7.174, 11.894], [-5.818, -8.622, 11.978], [-8.215, -1.418, 12.032], [-9.884, -8.598, 12.118], [-6.101, -2.669, 12.344], [-7.345, -6.862, 14.137], [-3.681, -0.305, 14.129], [-3.857, -6.423, 14.164], [-2.757, -3.034, 14.295], [-1.048, -0.96, 14.334], [-5.898, -4.754, 14.433], [-9.542, -5.283, 14.476], [-5.761, -9.041, 14.518], [-9.836, -9.028, 14.606], [-6.001, -1.514, 14.72], [-7.805, -8.404, 16.233], [-3.817, -4.613, 16.287], [-6.376, -10.826, 16.233], [-3.804, -9.519, 16.282], [-5.218, -7.104, 16.288], [-9.186, -10.892, 16.275], [-10.393, -7.045, 16.294], [-9.2, -3.318, 16.34], [-7.817, -5.689, 16.345], [-3.889, -2.011, 16.359], [-6.417, -3.286, 16.462], [-7.738, -0.834, 16.465], [-1.821, -1.398, 17.376], [-9.797, -8.967, 17.395], [-5.764, -5.225, 17.459], [-5.811, -8.978, 17.588], [-9.808, -5.17, 17.646], [-5.76, -1.387, 17.745], [-3.75, -8.372, 18.64], [-2.418, -3.233, 18.683], [-7.848, -9.565, 18.652], [-9.155, -7.133, 18.675], [-5.159, -10.909, 18.683], [-3.822, -5.8, 18.669], [-6.46, -7.033, 18.686], [-10.441, -10.782, 18.708], [-3.716, -0.791, 18.695], [-5.131, -3.359, 18.725], [-7.739, -4.586, 18.734], [-7.851, -2.004, 18.734], [-9.807, -5.185, 19.702], [-5.78, -1.395, 19.711], [-5.792, -8.965, 19.697], [-5.788, -5.202, 20.076], [-1.782, -1.402, 20.102], [-9.804, -8.957, 20.077], [-3.852, -2.002, 21.098], [-3.854, -9.556, 21.076], [-7.86, -5.799, 21.1], [-9.158, -3.374, 21.103], [-9.154, -10.926, 21.092], [-5.147, -7.162, 21.082], [-3.72, -4.589, 21.086], [-7.729, -0.793, 21.105], [-7.728, -8.376, 21.083], [-6.441, -3.221, 21.101], [-6.438, -10.771, 21.09], [-10.442, -6.997, 21.082], [-5.788, -5.191, 22.075], [-1.777, -1.398, 22.075], [-9.804, -8.963, 22.067], [-9.802, -5.195, 22.504], [-5.798, -1.398, 22.498], [-5.792, -8.966, 22.502], [-7.857, -2.016, 23.495], [-7.867, -9.556, 23.493], [-3.853, -5.793, 23.467], [-5.138, -3.364, 23.469], [-5.139, -10.924, 23.485], [-9.151, -7.165, 23.487], [-7.731, -4.593, 23.473], [-3.725, -0.792, 23.476], [-3.722, -8.369, 23.488], [-2.436, -3.222, 23.471], [-10.451, -10.77, 23.486], [-6.444, -7.003, 23.477], [-9.798, -5.183, 24.467], [-5.795, -1.392, 24.479], [-5.795, -8.976, 24.492], [-5.798, -5.196, 24.857], [-1.786, -1.394, 24.84], [-9.794, -8.96, 24.892], [-3.833, -1.998, 25.856], [-3.823, -9.547, 25.906], [-7.882, -5.795, 25.874], [-9.184, -3.333, 25.881], [-9.159, -10.914, 25.878], [-5.15, -7.155, 25.871], [-3.725, -4.573, 25.835], [-7.776, -0.779, 25.892], [-7.735, -8.392, 25.931], [-6.473, -3.232, 25.819], [-6.432, -10.806, 25.899], [-10.428, -7.002, 25.882]]}}, {"contact_face": "(001)", "contact_strains_percent": [2.4, -3.5], "area_angstrom2": 91.0, "formula": "As58B30Ga56Mo72", "electron_barrier_eV": 0.45, "hole_barrier_eV": 0.77, "interface_energy_J_per_m2": 1.61, "k_mesh": [6, 2, 1], "largest_force_eV_per_angstrom": 0.078, "relaxation_settled": true, "thickest_mixed_layer_angstrom": 0.0, "contact_atoms": 102, "contact_atoms_over_3.6_angstrom_from_the_semiconductors": 68, "structure_from_the_learned_potential": {"lattice_angstrom": [[0.0, 5.671, 0.0], [-16.039, 0.0, 0.0], [-2.021, -0.008, 42.331]], "species": ["Mo", "Mo", "Mo", "Mo", "Mo", "Mo", "Mo", "Mo", "Mo", "Mo", "Mo", "Mo", "B", "B", "B", "B", "B", "B", "Mo", "Mo", "Mo", "Mo", "Mo", "Mo", "Mo", "Mo", "Mo", "Mo", "Mo", "Mo", "As", "As", "Ga", "Ga", "Ga", "As", "As", "As", "Ga", "As", "As", "Ga", "As", "Ga", "As", "Ga", "Ga", "Ga", "Ga", "Ga", "Ga", "As", "As", "As", "As", "Ga", "As", "Ga", "As", "Ga", "As", "Ga", "As", "Ga", "As", "Ga", "As", "Ga", "As", "Ga", "As", "Ga", "As", "Ga", "As", "Ga", "As", "Ga", "As", "Ga", "As", "Ga", "As", "Ga", "As", "Ga", "As", "Ga", "As", "Ga", "As", "Ga", "As", "Ga", "As", "Ga", "As", "Ga", "As", "Ga", "As", "Ga", "As", "Ga", "As", "Ga", "As", "Ga", "As", "Ga", "As", "As", "As", "As", "As", "Ga", "Ga", "Ga", "Ga", "Ga", "Ga", "Ga", "As", "As", "Ga", "As", "As", "Ga", "As", "Ga", "As", "Ga", "As", "As", "Ga", "Ga", "As", "As", "As", "Ga", "Ga", "Ga", "As", "As", "Mo", "Mo", "Mo", "Mo", "Mo", "Mo", "Mo", "Mo", "Mo", "Mo", "Mo", "Mo", "B", "B", "B", "B", "B", "B", "Mo", "Mo", "Mo", "Mo", "Mo", "Mo", "Mo", "Mo", "Mo", "Mo", "Mo", "Mo", "B", "B", "B", "B", "B", "B", "Mo", "Mo", "Mo", "Mo", "Mo", "Mo", "Mo", "Mo", "Mo", "Mo", "Mo", "Mo", "B", "B", "B", "B", "B", "B", "Mo", "Mo", "Mo", "Mo", "Mo", "Mo", "Mo", "Mo", "Mo", "Mo", "Mo", "Mo", "B", "B", "B", "B", "B", "B"], "cartesian_positions_angstrom": [[-2.923, 5.916, -16.636], [-0.328, 1.164, -16.63], [-1.215, 3.908, -16.624], [-6.597, 3.888, -16.563], [-14.483, 3.012, -16.599], [-11.032, 1.145, -16.559], [-13.616, 5.95, -16.561], [-11.904, 3.919, -16.544], [-3.817, 2.999, -16.57], [-5.702, 1.144, -16.546], [-9.172, 2.979, -16.545], [-8.304, 5.889, -16.522], [-15.442, 4.912, -15.615], [-4.729, 4.91, -15.567], [-10.101, 4.874, -15.385], [-2.058, 2.089, -15.357], [-12.801, 2.128, -15.238], [-7.419, 1.998, -15.197], [-1.113, 5.901, -14.296], [-5.607, 3.1, -14.234], [-0.302, 3.137, -14.258], [-14.615, 1.063, -14.247], [-3.753, 1.032, -14.236], [-2.975, 3.94, -14.22], [-11.052, 3.079, -14.183], [-9.221, 1.004, -14.181], [-6.426, 5.758, -14.156], [-11.825, 5.981, -14.147], [-13.801, 4.037, -14.153], [-8.378, 3.793, -14.091], [-15.594, 4.916, -12.51], [-4.632, 5.104, -12.45], [-13.093, 2.05, -12.413], [-1.707, 2.041, -12.414], [-7.074, 2.093, -12.383], [-4.113, 2.611, -12.207], [-8.224, 5.408, -12.204], [-12.031, 4.388, -12.16], [-9.782, 2.518, -12.023], [-13.944, 1.462, -10.099], [-1.914, 1.273, -10.071], [-15.89, 5.612, -10.115], [-6.158, 1.573, -9.987], [-4.136, 5.781, -10.032], [-10.078, 1.457, -9.864], [-12.043, 5.65, -9.946], [-8.054, 5.794, -9.76], [-1.969, 2.801, -8.095], [-14.011, 2.799, -8.029], [-6.003, 2.89, -7.969], [-10.073, 2.881, -7.924], [-15.99, 4.224, -8.083], [-3.995, 4.26, -8.087], [-12.05, 4.246, -7.979], [-8.047, 4.216, -7.963], [-12.029, 0.0, -6.015], [-14.034, 1.418, -6.015], [-8.019, 0.0, -6.015], [-10.024, 1.418, -6.015], [-4.01, 0.0, -6.015], [-6.015, 1.418, -6.015], [0.0, 0.0, -6.015], [-2.005, 1.418, -6.015], [-10.024, 2.835, -4.01], [-12.029, 4.253, -4.01], [-6.015, 2.835, -4.01], [-8.019, 4.253, -4.01], [-2.005, 2.835, -4.01], [-4.01, 4.253, -4.01], [-14.034, 2.835, -4.01], [0.0, 4.253, -4.01], [-8.019, 0.0, -2.005], [-10.024, 1.418, -2.005], [-4.01, 0.0, -2.005], [-6.015, 1.418, -2.005], [0.0, 0.0, -2.005], [-2.005, 1.418, -2.005], [-12.029, 0.0, -2.005], [-14.034, 1.418, -2.005], [-6.015, 2.835, 0.0], [-8.019, 4.253, 0.0], [-2.005, 2.835, 0.0], [-4.01, 4.253, 0.0], [-14.034, 2.835, 0.0], [0.0, 4.253, 0.0], [-10.024, 2.835, 0.0], [-12.029, 4.253, 0.0], [-4.01, 0.0, 2.005], [-6.015, 1.418, 2.005], [0.0, 0.0, 2.005], [-2.005, 1.418, 2.005], [-12.029, 0.0, 2.005], [-14.034, 1.418, 2.005], [-8.019, 0.0, 2.005], [-10.024, 1.418, 2.005], [-2.005, 2.835, 4.01], [-4.01, 4.253, 4.01], [-14.034, 2.835, 4.01], [0.0, 4.253, 4.01], [-10.024, 2.835, 4.01], [-12.029, 4.253, 4.01], [-6.015, 2.835, 4.01], [-8.019, 4.253, 4.01], [0.0, 0.0, 6.015], [-2.005, 1.418, 6.015], [-12.029, 0.0, 6.015], [-14.034, 1.418, 6.015], [-8.019, 0.0, 6.015], [-10.024, 1.418, 6.015], [-4.01, 0.0, 6.015], [-6.015, 1.418, 6.015], [-4.024, 4.231, 7.968], [-16.014, 4.246, 8.019], [-8.048, 4.242, 8.025], [-12.023, 4.269, 8.077], [-6.049, 2.857, 7.973], [-1.996, 2.862, 7.975], [-14.002, 2.814, 8.056], [-10.043, 2.8, 8.065], [-4.065, 5.706, 9.884], [-0.011, 5.724, 9.968], [-7.984, 5.632, 10.035], [-2.046, 1.389, 9.928], [-6.034, 1.42, 9.95], [-12.004, 5.64, 10.149], [-9.976, 1.369, 10.117], [-14.032, 1.414, 10.119], [-2.06, 2.946, 11.748], [-4.072, 4.295, 11.846], [-6.026, 2.804, 11.934], [-0.167, 4.398, 11.984], [-14.179, 2.947, 12.05], [-7.927, 4.289, 12.099], [-11.948, 4.094, 12.098], [-9.877, 2.777, 12.127], [-3.777, 5.349, 14.011], [-6.032, 1.541, 14.157], [-14.152, 5.432, 14.206], [-2.219, 2.564, 14.198], [-1.072, 4.922, 14.376], [-7.096, 4.874, 14.409], [-11.745, 4.869, 14.427], [-14.67, 2.256, 14.459], [-9.584, 2.072, 14.519], [-2.377, 0.951, 16.086], [-7.796, 1.193, 16.156], [-5.831, 3.133, 16.144], [-0.428, 2.915, 16.152], [-5.054, 5.9, 16.177], [-3.221, 3.833, 16.176], [-13.013, 1.097, 16.222], [-13.793, 3.86, 16.24], [-15.644, 0.255, 16.23], [-8.616, 3.892, 16.249], [-10.336, 0.294, 16.26], [-11.151, 3.049, 16.302], [-1.419, 4.826, 17.191], [-6.8, 4.955, 17.239], [-12.093, 4.918, 17.351], [-4.102, 2.029, 17.368], [-14.768, 2.067, 17.563], [-9.44, 2.069, 17.611], [-2.307, 3.047, 18.518], [-3.172, 5.808, 18.538], [-15.741, 3.971, 18.545], [-5.902, 1.076, 18.543], [-13.856, 5.828, 18.568], [-7.616, 3.108, 18.561], [-5.03, 3.97, 18.557], [-0.596, 1.045, 18.56], [-8.483, 5.84, 18.597], [-11.253, 1.065, 18.624], [-10.366, 3.991, 18.631], [-12.963, 3.075, 18.635], [-14.803, 2.062, 19.549], [-9.426, 2.074, 19.578], [-4.097, 2.059, 19.588], [-1.432, 4.885, 19.938], [-12.116, 4.904, 19.988], [-6.763, 4.908, 19.966], [-11.168, 2.979, 21.003], [-5.827, 2.982, 20.96], [-0.473, 2.979, 20.946], [-10.291, 0.252, 21.002], [-4.946, 0.249, 20.944], [-15.643, 0.254, 20.953], [-13.944, 3.881, 20.982], [-8.588, 3.877, 20.984], [-3.249, 3.879, 20.938], [-13.073, 1.144, 20.985], [-7.719, 1.154, 20.976], [-2.368, 1.146, 20.942], [-12.118, 4.9, 21.982], [-6.768, 4.904, 21.955], [-1.423, 4.897, 21.931], [-14.788, 2.068, 22.372], [-9.443, 2.061, 22.396], [-4.099, 2.064, 22.343], [-8.492, 5.813, 23.38], [-3.149, 5.814, 23.324], [-13.847, 5.817, 23.367], [-7.622, 3.088, 23.374], [-2.272, 3.087, 23.326], [-12.966, 3.086, 23.384], [-11.27, 1.043, 23.39], [-5.924, 1.045, 23.348], [-0.569, 1.042, 23.344], [-10.389, 3.981, 23.386], [-5.053, 3.979, 23.344], [-15.74, 3.99, 23.352], [-9.45, 2.05, 24.384], [-4.097, 2.068, 24.338], [-14.784, 2.074, 24.358], [-12.118, 4.894, 24.742], [-6.784, 4.896, 24.776], [-1.409, 4.908, 24.749]]}, "structure_relaxed_in_r2scan": {"lattice_angstrom": [[0.0, 5.671, 0.0], [-16.039, 0.0, 0.0], [-2.018, -0.001, 42.315]], "species": ["Mo", "Mo", "Mo", "Mo", "Mo", "Mo", "Mo", "Mo", "Mo", "Mo", "Mo", "Mo", "B", "B", "B", "B", "B", "B", "Mo", "Mo", "Mo", "Mo", "Mo", "Mo", "Mo", "Mo", "Mo", "Mo", "Mo", "Mo", "As", "As", "Ga", "Ga", "Ga", "As", "As", "As", "Ga", "As", "As", "Ga", "As", "Ga", "As", "Ga", "Ga", "Ga", "Ga", "Ga", "Ga", "As", "As", "As", "As", "Ga", "As", "Ga", "As", "Ga", "As", "Ga", "As", "Ga", "As", "Ga", "As", "Ga", "As", "Ga", "As", "Ga", "As", "Ga", "As", "Ga", "As", "Ga", "As", "Ga", "As", "Ga", "As", "Ga", "As", "Ga", "As", "Ga", "As", "Ga", "As", "Ga", "As", "Ga", "As", "Ga", "As", "Ga", "As", "Ga", "As", "Ga", "As", "Ga", "As", "Ga", "As", "Ga", "As", "Ga", "As", "As", "As", "As", "As", "Ga", "Ga", "Ga", "Ga", "Ga", "Ga", "Ga", "As", "As", "Ga", "As", "As", "Ga", "As", "Ga", "As", "Ga", "As", "As", "Ga", "Ga", "As", "As", "As", "Ga", "Ga", "Ga", "As", "As", "Mo", "Mo", "Mo", "Mo", "Mo", "Mo", "Mo", "Mo", "Mo", "Mo", "Mo", "Mo", "B", "B", "B", "B", "B", "B", "Mo", "Mo", "Mo", "Mo", "Mo", "Mo", "Mo", "Mo", "Mo", "Mo", "Mo", "Mo", "B", "B", "B", "B", "B", "B", "Mo", "Mo", "Mo", "Mo", "Mo", "Mo", "Mo", "Mo", "Mo", "Mo", "Mo", "Mo", "B", "B", "B", "B", "B", "B", "Mo", "Mo", "Mo", "Mo", "Mo", "Mo", "Mo", "Mo", "Mo", "Mo", "Mo", "Mo", "B", "B", "B", "B", "B", "B"], "cartesian_positions_angstrom": [[-2.942, 5.913, -16.608], [-0.305, 1.126, -16.612], [-1.161, 3.914, -16.617], [-6.538, 3.882, -16.53], [-14.487, 3.042, -16.599], [-10.999, 1.107, -16.55], [-13.63, 5.938, -16.558], [-11.866, 3.917, -16.547], [-3.804, 3.025, -16.551], [-5.67, 1.103, -16.524], [-9.173, 3.01, -16.534], [-8.316, 5.869, -16.505], [-15.415, 4.906, -15.564], [-4.707, 4.909, -15.471], [-10.105, 4.865, -15.288], [-2.038, 2.096, -15.399], [-12.795, 2.151, -15.312], [-7.396, 1.982, -15.233], [-1.097, 5.9, -14.262], [-5.639, 3.066, -14.21], [-0.311, 3.159, -14.239], [-14.566, 1.09, -14.258], [-3.724, 1.044, -14.19], [-2.937, 3.965, -14.209], [-11.062, 3.045, -14.177], [-9.166, 1.008, -14.178], [-6.431, 5.766, -14.12], [-11.871, 5.982, -14.146], [-13.769, 4.044, -14.117], [-8.346, 3.761, -14.082], [-15.564, 4.934, -12.502], [-4.631, 5.071, -12.447], [-13.127, 2.091, -12.363], [-1.692, 2.048, -12.403], [-7.064, 2.087, -12.314], [-4.073, 2.597, -12.202], [-8.243, 5.349, -12.204], [-11.978, 4.422, -12.155], [-9.772, 2.516, -12.017], [-13.935, 1.474, -10.074], [-1.923, 1.288, -10.069], [-15.888, 5.624, -10.127], [-6.177, 1.528, -9.978], [-4.136, 5.768, -10.06], [-10.091, 1.464, -9.857], [-12.038, 5.643, -9.939], [-8.094, 5.77, -9.766], [-1.972, 2.805, -8.1], [-14.017, 2.814, -8.022], [-6.003, 2.883, -7.982], [-10.069, 2.878, -7.922], [-15.998, 4.24, -8.08], [-3.999, 4.267, -8.082], [-12.047, 4.245, -7.967], [-8.045, 4.21, -7.95], [-12.029, 0.0, -6.015], [-14.034, 1.418, -6.015], [-8.019, 0.0, -6.015], [-10.024, 1.418, -6.015], [-4.01, 0.0, -6.015], [-6.015, 1.418, -6.015], [0.0, 0.0, -6.015], [-2.005, 1.418, -6.015], [-10.024, 2.835, -4.01], [-12.029, 4.253, -4.01], [-6.015, 2.835, -4.01], [-8.019, 4.253, -4.01], [-2.005, 2.835, -4.01], [-4.01, 4.253, -4.01], [-14.034, 2.835, -4.01], [0.0, 4.253, -4.01], [-8.019, 0.0, -2.005], [-10.024, 1.418, -2.005], [-4.01, 0.0, -2.005], [-6.015, 1.418, -2.005], [0.0, 0.0, -2.005], [-2.005, 1.418, -2.005], [-12.029, 0.0, -2.005], [-14.034, 1.418, -2.005], [-6.015, 2.835, 0.0], [-8.019, 4.253, 0.0], [-2.005, 2.835, 0.0], [-4.01, 4.253, 0.0], [-14.034, 2.835, 0.0], [0.0, 4.253, 0.0], [-10.024, 2.835, 0.0], [-12.029, 4.253, 0.0], [-4.01, 0.0, 2.005], [-6.015, 1.418, 2.005], [0.0, 0.0, 2.005], [-2.005, 1.418, 2.005], [-12.029, 0.0, 2.005], [-14.034, 1.418, 2.005], [-8.019, 0.0, 2.005], [-10.024, 1.418, 2.005], [-2.005, 2.835, 4.01], [-4.01, 4.253, 4.01], [-14.034, 2.835, 4.01], [0.0, 4.253, 4.01], [-10.024, 2.835, 4.01], [-12.029, 4.253, 4.01], [-6.015, 2.835, 4.01], [-8.019, 4.253, 4.01], [0.0, 0.0, 6.015], [-2.005, 1.418, 6.015], [-12.029, 0.0, 6.015], [-14.034, 1.418, 6.015], [-8.019, 0.0, 6.015], [-10.024, 1.418, 6.015], [-4.01, 0.0, 6.015], [-6.015, 1.418, 6.015], [-4.026, 4.228, 7.95], [-16.015, 4.251, 8.018], [-8.046, 4.252, 8.015], [-12.02, 4.285, 8.075], [-6.051, 2.862, 7.971], [-1.996, 2.866, 7.977], [-14.001, 2.826, 8.055], [-10.04, 2.813, 8.065], [-4.061, 5.697, 9.866], [-0.011, 5.721, 9.981], [-7.986, 5.647, 10.022], [-2.047, 1.383, 9.913], [-6.028, 1.418, 9.927], [-12.0, 5.651, 10.152], [-9.976, 1.39, 10.109], [-14.034, 1.422, 10.105], [-2.1, 2.925, 11.748], [-4.084, 4.308, 11.83], [-6.016, 2.795, 11.918], [-0.186, 4.358, 11.972], [-14.179, 2.938, 12.068], [-7.909, 4.3, 12.069], [-11.955, 4.109, 12.087], [-9.868, 2.794, 12.137], [-3.769, 5.351, 14.001], [-5.972, 1.587, 14.146], [-14.11, 5.432, 14.199], [-2.245, 2.512, 14.192], [-1.062, 4.92, 14.306], [-7.117, 4.922, 14.358], [-11.731, 4.882, 14.41], [-14.67, 2.236, 14.447], [-9.558, 2.1, 14.504], [-2.344, 0.926, 16.074], [-7.763, 1.205, 16.113], [-5.869, 3.144, 16.14], [-0.431, 2.931, 16.115], [-5.059, 5.876, 16.166], [-3.163, 3.843, 16.168], [-12.974, 1.13, 16.206], [-13.763, 3.879, 16.188], [-15.677, 0.23, 16.205], [-8.562, 3.925, 16.253], [-10.345, 0.323, 16.238], [-11.134, 3.062, 16.262], [-1.396, 4.817, 17.228], [-6.79, 4.984, 17.307], [-12.075, 4.93, 17.396], [-4.103, 2.028, 17.276], [-14.745, 2.073, 17.468], [-9.411, 2.071, 17.561], [-2.316, 3.033, 18.498], [-3.171, 5.845, 18.528], [-15.708, 3.938, 18.519], [-5.861, 1.08, 18.541], [-13.842, 5.859, 18.546], [-7.627, 3.101, 18.553], [-4.995, 3.94, 18.544], [-0.538, 1.046, 18.524], [-8.483, 5.876, 18.595], [-11.197, 1.077, 18.613], [-10.341, 3.961, 18.609], [-12.979, 3.077, 18.605], [-14.785, 2.062, 19.611], [-9.405, 2.086, 19.662], [-4.074, 2.064, 19.647], [-1.419, 4.892, 19.818], [-12.099, 4.914, 19.891], [-6.736, 4.909, 19.862], [-11.16, 3.023, 20.993], [-5.813, 3.035, 20.96], [-0.465, 3.018, 20.928], [-10.308, 0.248, 20.995], [-4.965, 0.248, 20.94], [-15.658, 0.235, 20.93], [-13.893, 3.896, 20.964], [-8.532, 3.904, 20.97], [-3.189, 3.9, 20.927], [-13.039, 1.12, 20.96], [-7.673, 1.128, 20.964], [-2.331, 1.118, 20.934], [-12.102, 4.907, 22.054], [-6.751, 4.91, 22.042], [-1.396, 4.907, 22.012], [-14.771, 2.075, 22.269], [-9.415, 2.071, 22.298], [-4.082, 2.072, 22.255], [-8.484, 5.853, 23.382], [-3.141, 5.859, 23.318], [-13.833, 5.87, 23.349], [-7.638, 3.07, 23.381], [-2.289, 3.084, 23.316], [-12.985, 3.083, 23.37], [-11.209, 1.064, 23.383], [-5.873, 1.06, 23.347], [-0.514, 1.069, 23.34], [-10.351, 3.953, 23.376], [-5.02, 3.955, 23.35], [-15.694, 3.964, 23.346], [-9.438, 2.056, 24.491], [-4.08, 2.078, 24.421], [-14.757, 2.074, 24.446], [-12.094, 4.9, 24.666], [-6.765, 4.897, 24.699], [-1.387, 4.921, 24.648]]}}, {"contact_face": "(110)", "contact_strains_percent": [1.0, -3.2], "area_angstrom2": 90.9, "formula": "As51B30Ga51Mo64", "electron_barrier_eV": 0.76, "hole_barrier_eV": 0.46, "interface_energy_J_per_m2": 1.67, "k_mesh": [4, 2, 1], "largest_force_eV_per_angstrom": 0.075, "relaxation_settled": true, "thickest_mixed_layer_angstrom": 0.3, "contact_atoms": 94, "contact_atoms_over_3.6_angstrom_from_the_semiconductors": 57, "structure_from_the_learned_potential": {"lattice_angstrom": [[-8.019, 0.0, 0.0], [-4.01, -11.341, 0.0], [3.299, -0.228, 38.022]], "species": ["Mo", "Mo", "Mo", "Mo", "Mo", "B", "B", "B", "B", "B", "B", "B", "B", "B", "B", "Mo", "Mo", "Mo", "Mo", "Mo", "Mo", "Mo", "Mo", "Mo", "Mo", "Mo", "Mo", "Mo", "Mo", "Ga", "Ga", "As", "As", "As", "Ga", "As", "As", "As", "As", "Ga", "As", "Ga", "Ga", "Ga", "Ga", "Ga", "Ga", "Ga", "As", "As", "As", "As", "Ga", "As", "Ga", "As", "Ga", "As", "Ga", "As", "Ga", "As", "Ga", "As", "Ga", "As", "Ga", "As", "Ga", "As", "Ga", "As", "Ga", "As", "Ga", "As", "Ga", "As", "Ga", "As", "Ga", "As", "Ga", "As", "Ga", "As", "Ga", "As", "Ga", "As", "Ga", "As", "Ga", "As", "Ga", "As", "Ga", "As", "Ga", "As", "Ga", "As", "Ga", "As", "Ga", "As", "Ga", "As", "As", "As", "As", "As", "Ga", "Ga", "Ga", "Ga", "Ga", "Ga", "Ga", "As", "As", "Ga", "As", "As", "As", "As", "As", "Ga", "Mo", "Mo", "Mo", "Mo", "Mo", "Ga", "Ga", "Ga", "Mo", "Mo", "Mo", "Mo", "Mo", "B", "B", "B", "B", "B", "B", "B", "B", "B", "B", "Mo", "Mo", "Mo", "Mo", "Mo", "Mo", "Mo", "Mo", "Mo", "Mo", "Mo", "Mo", "Mo", "Mo", "Mo", "Mo", "Mo", "Mo", "Mo", "Mo", "B", "B", "B", "B", "B", "B", "B", "B", "B", "B", "Mo", "Mo", "Mo", "Mo", "Mo", "Mo", "Mo", "Mo", "Mo", "Mo", "Mo", "Mo", "Mo", "Mo", "Mo"], "cartesian_positions_angstrom": [[-7.098, -5.696, -16.253], [-7.048, -10.18, -16.186], [-3.096, -7.953, -16.198], [-3.099, -3.391, -16.182], [-7.076, -1.159, -16.154], [-9.25, -6.635, -15.632], [-1.218, -2.098, -15.574], [-2.883, -5.712, -15.582], [-6.858, -3.512, -15.56], [-5.241, -4.414, -15.56], [-5.195, 0.138, -15.532], [-2.895, -1.126, -15.528], [-6.853, -7.958, -15.563], [-10.862, -10.264, -15.52], [-5.231, -8.929, -15.511], [-9.051, -4.448, -14.941], [-9.021, -8.941, -14.924], [-4.985, -6.692, -14.932], [-0.988, 0.153, -14.808], [-5.036, -2.22, -14.731], [-7.765, -2.42, -13.777], [-3.664, 0.322, -13.745], [-3.766, -4.527, -13.739], [-3.7, -9.004, -13.719], [-6.52, -4.84, -13.669], [-10.207, -6.723, -13.612], [-2.387, -2.102, -13.602], [-6.331, -0.023, -13.571], [-6.426, -8.637, -13.498], [-9.459, -4.164, -12.342], [-9.364, -9.106, -12.309], [-0.639, -0.555, -12.298], [-4.48, -6.797, -12.308], [-7.964, -6.774, -12.313], [-6.032, -2.929, -11.936], [-4.202, -1.364, -11.915], [-6.138, -9.645, -10.228], [-9.992, -9.892, -10.025], [-1.925, -4.455, -9.963], [-4.179, -11.047, -9.986], [-6.029, -4.28, -9.906], [-4.044, -5.712, -10.002], [-7.942, -5.839, -9.974], [-3.939, 0.101, -9.867], [-6.033, -8.566, -8.044], [-1.961, -2.841, -8.047], [-10.019, -8.48, -8.007], [-6.02, -2.784, -7.98], [-8.027, -1.353, -8.113], [-4.036, -7.132, -8.016], [-3.976, -1.441, -7.994], [-7.994, -7.144, -7.949], [-8.019, -5.671, -6.015], [-10.024, -9.924, -6.015], [-4.01, -5.671, -6.015], [-6.015, -9.924, -6.015], [-4.01, 0.0, -6.015], [-6.015, -4.253, -6.015], [0.0, 0.0, -6.015], [-2.005, -4.253, -6.015], [-6.015, -2.835, -4.01], [-8.019, -7.088, -4.01], [-2.005, -2.835, -4.01], [-4.01, -7.088, -4.01], [-6.015, -8.506, -4.01], [-4.01, -1.418, -4.01], [-10.024, -8.506, -4.01], [-8.019, -1.418, -4.01], [-4.01, 0.0, -2.005], [-6.015, -4.253, -2.005], [0.0, 0.0, -2.005], [-2.005, -4.253, -2.005], [-4.01, -5.671, -2.005], [-6.015, -9.924, -2.005], [-8.019, -5.671, -2.005], [-10.024, -9.924, -2.005], [-6.015, -8.506, 0.0], [-4.01, -1.418, 0.0], [-10.024, -8.506, 0.0], [-8.019, -1.418, 0.0], [-2.005, -2.835, 0.0], [-4.01, -7.088, 0.0], [-6.015, -2.835, 0.0], [-8.019, -7.088, 0.0], [-4.01, -5.671, 2.005], [-6.015, -9.924, 2.005], [-8.019, -5.671, 2.005], [-10.024, -9.924, 2.005], [0.0, 0.0, 2.005], [-2.005, -4.253, 2.005], [-4.01, 0.0, 2.005], [-6.015, -4.253, 2.005], [-2.005, -2.835, 4.01], [-4.01, -7.088, 4.01], [-6.015, -2.835, 4.01], [-8.019, -7.088, 4.01], [-10.024, -8.506, 4.01], [-8.019, -1.418, 4.01], [-6.015, -8.506, 4.01], [-4.01, -1.418, 4.01], [0.0, 0.0, 6.015], [-2.005, -4.253, 6.015], [-4.01, 0.0, 6.015], [-6.015, -4.253, 6.015], [-8.019, -5.671, 6.015], [-10.024, -9.924, 6.015], [-4.01, -5.671, 6.015], [-6.015, -9.924, 6.015], [-4.002, -7.159, 7.895], [-4.049, -1.419, 7.978], [-7.984, -7.118, 7.982], [-8.044, -1.378, 8.106], [-1.999, -2.812, 8.054], [-6.085, -2.811, 8.048], [-10.014, -8.54, 8.065], [-5.991, -8.572, 8.086], [-3.952, -5.542, 9.644], [-4.08, 0.169, 9.834], [-7.977, -5.576, 9.874], [-1.977, -4.187, 10.119], [-5.957, -10.018, 10.145], [-7.958, -0.193, 10.319], [-5.949, -4.214, 10.224], [-10.158, -9.815, 10.23], [-8.201, -7.622, 11.395], [-4.089, -1.698, 11.439], [-4.289, -6.92, 11.584], [-5.522, -8.936, 12.384], [-2.484, -3.442, 12.584], [-10.445, -8.292, 12.606], [-6.486, -5.988, 12.614], [-6.477, -1.262, 12.663], [-5.197, -3.601, 12.689], [-1.084, -1.24, 12.729], [-9.239, -5.726, 12.706], [-8.949, -10.423, 12.974], [-7.857, -3.61, 13.819], [-3.741, -5.881, 13.836], [-7.781, -8.174, 13.881], [-11.758, -10.456, 13.883], [-3.778, -1.328, 13.96], [-5.926, -2.363, 14.569], [-1.932, -0.054, 14.596], [-3.629, -3.655, 14.57], [-5.942, -6.893, 14.583], [-3.546, -8.217, 14.604], [-7.576, -5.962, 14.59], [-1.996, -4.561, 14.594], [-7.504, -10.478, 14.64], [-7.558, -1.434, 14.628], [-9.959, -9.127, 14.661], [-5.738, -4.66, 15.179], [-5.701, -9.22, 15.182], [-9.72, -6.909, 15.237], [-1.717, -2.37, 15.258], [-5.729, -0.126, 15.312], [-11.094, -9.243, 16.628], [-7.089, -6.981, 16.602], [-3.099, -4.694, 16.604], [-7.084, -2.461, 16.604], [-3.07, -0.173, 16.65], [-4.43, -6.976, 16.431], [-8.449, -4.729, 16.423], [-4.433, -2.447, 16.483], [-0.421, -0.198, 16.477], [-8.438, -9.273, 16.486], [-9.803, -7.034, 17.863], [-5.796, -4.76, 17.857], [-1.779, -2.497, 17.886], [-5.796, -0.237, 17.907], [-5.78, -9.299, 17.853], [-7.949, -5.743, 18.493], [-3.922, -3.483, 18.527], [-7.939, -1.222, 18.541], [-7.926, -10.294, 18.539], [-3.927, -8.012, 18.508], [-5.573, -7.076, 18.503], [-9.599, -4.796, 18.504], [-5.591, -2.532, 18.532], [-1.568, -0.269, 18.547], [-9.584, -9.349, 18.533], [-7.72, -8.06, 19.149], [-3.72, -5.786, 19.15], [-7.736, -3.525, 19.165], [-3.716, -1.263, 19.188], [-11.743, -10.328, 19.176], [-5.073, -8.102, 20.58], [-9.097, -5.839, 20.54], [-5.095, -3.578, 20.553], [-1.076, -1.304, 20.609], [-9.074, -10.385, 20.578], [-6.456, -5.852, 20.396], [-2.431, -3.586, 20.462], [-6.433, -1.312, 20.463], [-6.424, -10.384, 20.467], [-10.429, -8.134, 20.434]]}, "structure_relaxed_in_r2scan": {"lattice_angstrom": [[-8.019, 0.0, 0.0], [-4.01, -11.341, 0.0], [3.32, -0.226, 38.064]], "species": ["Mo", "Mo", "Mo", "Mo", "Mo", "B", "B", "B", "B", "B", "B", "B", "B", "B", "B", "Mo", "Mo", "Mo", "Mo", "Mo", "Mo", "Mo", "Mo", "Mo", "Mo", "Mo", "Mo", "Mo", "Mo", "Ga", "Ga", "As", "As", "As", "Ga", "As", "As", "As", "As", "Ga", "As", "Ga", "Ga", "Ga", "Ga", "Ga", "Ga", "Ga", "As", "As", "As", "As", "Ga", "As", "Ga", "As", "Ga", "As", "Ga", "As", "Ga", "As", "Ga", "As", "Ga", "As", "Ga", "As", "Ga", "As", "Ga", "As", "Ga", "As", "Ga", "As", "Ga", "As", "Ga", "As", "Ga", "As", "Ga", "As", "Ga", "As", "Ga", "As", "Ga", "As", "Ga", "As", "Ga", "As", "Ga", "As", "Ga", "As", "Ga", "As", "Ga", "As", "Ga", "As", "Ga", "As", "Ga", "As", "As", "As", "As", "As", "Ga", "Ga", "Ga", "Ga", "Ga", "Ga", "Ga", "As", "As", "Ga", "As", "As", "As", "As", "As", "Ga", "Mo", "Mo", "Mo", "Mo", "Mo", "Ga", "Ga", "Ga", "Mo", "Mo", "Mo", "Mo", "Mo", "B", "B", "B", "B", "B", "B", "B", "B", "B", "B", "Mo", "Mo", "Mo", "Mo", "Mo", "Mo", "Mo", "Mo", "Mo", "Mo", "Mo", "Mo", "Mo", "Mo", "Mo", "Mo", "Mo", "Mo", "Mo", "Mo", "B", "B", "B", "B", "B", "B", "B", "B", "B", "B", "Mo", "Mo", "Mo", "Mo", "Mo", "Mo", "Mo", "Mo", "Mo", "Mo", "Mo", "Mo", "Mo", "Mo", "Mo"], "cartesian_positions_angstrom": [[-7.116, -5.69, -16.261], [-7.054, -10.188, -16.225], [-3.104, -7.944, -16.237], [-3.098, -3.381, -16.204], [-7.108, -1.142, -16.183], [-9.236, -6.676, -15.641], [-1.209, -2.106, -15.569], [-2.91, -5.714, -15.609], [-6.897, -3.497, -15.58], [-5.24, -4.428, -15.586], [-5.172, 0.121, -15.555], [-2.959, -1.117, -15.523], [-6.896, -7.971, -15.599], [-10.882, -10.251, -15.537], [-5.225, -8.954, -15.533], [-9.081, -4.459, -14.99], [-9.032, -8.953, -14.943], [-5.009, -6.719, -14.963], [-1.023, 0.113, -14.821], [-5.083, -2.235, -14.812], [-7.788, -2.456, -13.766], [-3.657, 0.345, -13.74], [-3.78, -4.527, -13.771], [-3.699, -8.996, -13.728], [-6.529, -4.859, -13.691], [-10.264, -6.743, -13.676], [-2.451, -2.143, -13.616], [-6.339, 0.003, -13.611], [-6.435, -8.629, -13.543], [-9.464, -4.25, -12.35], [-9.322, -9.092, -12.286], [-0.589, -0.555, -12.315], [-4.494, -6.804, -12.307], [-8.011, -6.763, -12.318], [-5.92, -2.994, -11.984], [-4.275, -1.268, -11.908], [-6.123, -9.628, -10.221], [-9.972, -9.874, -10.02], [-1.954, -4.418, -9.975], [-4.164, -11.044, -10.001], [-6.005, -4.294, -9.919], [-4.034, -5.748, -10.002], [-7.966, -5.808, -9.96], [-3.924, 0.113, -9.842], [-6.019, -8.567, -8.041], [-1.946, -2.844, -8.04], [-10.015, -8.484, -8.002], [-6.018, -2.788, -7.996], [-8.018, -1.346, -8.11], [-4.029, -7.134, -7.994], [-3.965, -1.451, -7.987], [-7.984, -7.144, -7.947], [-8.019, -5.671, -6.015], [-10.024, -9.924, -6.015], [-4.01, -5.671, -6.015], [-6.015, -9.924, -6.015], [-4.01, 0.0, -6.015], [-6.015, -4.253, -6.015], [0.0, 0.0, -6.015], [-2.005, -4.253, -6.015], [-6.015, -2.835, -4.01], [-8.019, -7.088, -4.01], [-2.005, -2.835, -4.01], [-4.01, -7.088, -4.01], [-6.015, -8.506, -4.01], [-4.01, -1.418, -4.01], [-10.024, -8.506, -4.01], [-8.019, -1.418, -4.01], [-4.01, 0.0, -2.005], [-6.015, -4.253, -2.005], [0.0, 0.0, -2.005], [-2.005, -4.253, -2.005], [-4.01, -5.671, -2.005], [-6.015, -9.924, -2.005], [-8.019, -5.671, -2.005], [-10.024, -9.924, -2.005], [-6.015, -8.506, 0.0], [-4.01, -1.418, 0.0], [-10.024, -8.506, 0.0], [-8.019, -1.418, 0.0], [-2.005, -2.835, 0.0], [-4.01, -7.088, 0.0], [-6.015, -2.835, 0.0], [-8.019, -7.088, 0.0], [-4.01, -5.671, 2.005], [-6.015, -9.924, 2.005], [-8.019, -5.671, 2.005], [-10.024, -9.924, 2.005], [0.0, 0.0, 2.005], [-2.005, -4.253, 2.005], [-4.01, 0.0, 2.005], [-6.015, -4.253, 2.005], [-2.005, -2.835, 4.01], [-4.01, -7.088, 4.01], [-6.015, -2.835, 4.01], [-8.019, -7.088, 4.01], [-10.024, -8.506, 4.01], [-8.019, -1.418, 4.01], [-6.015, -8.506, 4.01], [-4.01, -1.418, 4.01], [0.0, 0.0, 6.015], [-2.005, -4.253, 6.015], [-4.01, 0.0, 6.015], [-6.015, -4.253, 6.015], [-8.019, -5.671, 6.015], [-10.024, -9.924, 6.015], [-4.01, -5.671, 6.015], [-6.015, -9.924, 6.015], [-3.98, -7.158, 7.889], [-4.053, -1.423, 7.976], [-7.958, -7.122, 7.969], [-8.034, -1.365, 8.11], [-1.993, -2.802, 8.049], [-6.095, -2.819, 8.05], [-9.984, -8.531, 8.053], [-5.962, -8.582, 8.089], [-3.976, -5.549, 9.664], [-4.052, 0.192, 9.82], [-8.004, -5.605, 9.874], [-1.984, -4.194, 10.116], [-5.893, -10.049, 10.117], [-7.847, -0.225, 10.362], [-5.975, -4.219, 10.222], [-10.122, -9.777, 10.194], [-8.193, -7.631, 11.406], [-4.092, -1.632, 11.483], [-4.312, -6.94, 11.596], [-5.494, -8.999, 12.388], [-2.515, -3.486, 12.606], [-10.48, -8.3, 12.642], [-6.464, -5.968, 12.643], [-6.554, -1.348, 12.683], [-5.203, -3.589, 12.696], [-1.132, -1.23, 12.774], [-9.236, -5.772, 12.768], [-9.025, -10.448, 12.916], [-7.874, -3.581, 13.845], [-3.741, -5.876, 13.864], [-7.78, -8.177, 13.907], [-11.782, -10.461, 13.915], [-3.801, -1.318, 13.988], [-5.92, -2.393, 14.61], [-1.932, -0.042, 14.58], [-3.664, -3.636, 14.614], [-5.939, -6.9, 14.577], [-3.559, -8.214, 14.621], [-7.607, -5.935, 14.584], [-1.998, -4.551, 14.618], [-7.521, -10.458, 14.604], [-7.584, -1.415, 14.677], [-9.966, -9.136, 14.664], [-5.763, -4.672, 15.184], [-5.717, -9.212, 15.204], [-9.751, -6.928, 15.242], [-1.767, -2.378, 15.283], [-5.721, -0.164, 15.316], [-11.073, -9.221, 16.64], [-7.083, -6.942, 16.613], [-3.105, -4.69, 16.619], [-7.079, -2.453, 16.633], [-3.064, -0.149, 16.634], [-4.461, -7.012, 16.43], [-8.457, -4.72, 16.455], [-4.444, -2.459, 16.531], [-0.438, -0.197, 16.504], [-8.442, -9.28, 16.503], [-9.813, -7.036, 17.9], [-5.785, -4.75, 17.889], [-1.779, -2.501, 17.916], [-5.798, -0.224, 17.932], [-5.779, -9.289, 17.898], [-7.94, -5.755, 18.5], [-3.918, -3.497, 18.551], [-7.924, -1.238, 18.548], [-7.914, -10.305, 18.553], [-3.92, -8.027, 18.52], [-5.592, -7.065, 18.519], [-9.619, -4.792, 18.518], [-5.614, -2.524, 18.562], [-1.585, -0.262, 18.562], [-9.594, -9.346, 18.554], [-7.725, -8.074, 19.152], [-3.732, -5.802, 19.179], [-7.744, -3.541, 19.183], [-3.716, -1.263, 19.184], [-11.752, -10.348, 19.189], [-5.074, -8.093, 20.588], [-9.092, -5.834, 20.551], [-5.091, -3.573, 20.573], [-1.076, -1.317, 20.627], [-9.062, -10.378, 20.602], [-6.473, -5.87, 20.438], [-2.448, -3.601, 20.481], [-6.446, -1.321, 20.499], [-6.415, -10.406, 20.499], [-10.432, -8.153, 20.461]]}}, {"contact_face": "(110)", "contact_strains_percent": [2.4, -4.5], "area_angstrom2": 90.9, "formula": "As50B30Ga50Mo68", "electron_barrier_eV": 0.66, "hole_barrier_eV": 0.57, "interface_energy_J_per_m2": 1.65, "rough_electron_barriers_at_the_semiconductors_upper_and_lower_faces_from_the_field_in_its_middle_eV": [0.82, 0.49], "k_mesh": [4, 2, 1], "largest_force_eV_per_angstrom": 0.11, "relaxation_settled": true, "thickest_mixed_layer_angstrom": 0.1, "contact_atoms": 98, "contact_atoms_over_3.6_angstrom_from_the_semiconductors": 64, "structure_from_the_learned_potential": {"lattice_angstrom": [[-8.019, 0.0, 0.0], [-4.01, -11.341, 0.0], [0.751, -1.703, 38.185]], "species": ["Mo", "Mo", "Mo", "Mo", "Mo", "B", "B", "B", "B", "B", "B", "B", "B", "B", "B", "Mo", "Mo", "Mo", "Mo", "Mo", "Mo", "Ga", "Mo", "Mo", "Mo", "Mo", "Mo", "Mo", "Mo", "Mo", "As", "As", "Ga", "Ga", "As", "As", "As", "As", "Ga", "Ga", "Ga", "Ga", "Ga", "Ga", "As", "Ga", "As", "As", "As", "Ga", "As", "Ga", "As", "Ga", "As", "Ga", "As", "Ga", "As", "Ga", "As", "Ga", "As", "Ga", "As", "Ga", "As", "Ga", "As", "Ga", "As", "Ga", "As", "Ga", "As", "Ga", "As", "Ga", "As", "Ga", "As", "Ga", "As", "Ga", "As", "Ga", "As", "Ga", "As", "Ga", "As", "Ga", "As", "Ga", "As", "Ga", "As", "Ga", "As", "Ga", "As", "Ga", "As", "Ga", "As", "As", "As", "As", "As", "Ga", "Ga", "Ga", "Ga", "Ga", "Ga", "Ga", "Ga", "As", "As", "As", "As", "As", "As", "Ga", "Ga", "As", "As", "Ga", "Ga", "Mo", "Mo", "Mo", "Mo", "Mo", "Mo", "Mo", "Mo", "Mo", "Mo", "Mo", "Mo", "Mo", "Mo", "B", "B", "B", "B", "B", "B", "B", "B", "B", "B", "Mo", "Mo", "Mo", "Mo", "Mo", "Mo", "Mo", "Mo", "Mo", "Mo", "Mo", "Mo", "Mo", "Mo", "Mo", "Mo", "Mo", "Mo", "Mo", "Mo", "B", "B", "B", "B", "B", "B", "B", "B", "B", "B", "Mo", "Mo", "Mo", "Mo", "Mo", "Mo", "Mo", "Mo", "Mo", "Mo", "Mo", "Mo", "Mo", "Mo", "Mo"], "cartesian_positions_angstrom": [[-3.824, -9.774, -15.21], [-7.878, -7.492, -15.148], [-3.811, -5.224, -15.138], [-7.82, -2.994, -15.087], [-3.796, -0.664, -15.071], [-5.881, -8.843, -14.553], [-5.89, -6.152, -14.527], [-9.925, -8.479, -14.5], [-9.918, -6.544, -14.472], [-5.883, -4.294, -14.467], [-9.88, -11.051, -14.485], [-5.868, -1.627, -14.476], [-1.86, -2.013, -14.469], [-1.87, -3.961, -14.45], [-5.87, -10.691, -14.48], [-3.99, -7.506, -13.906], [-3.936, -2.986, -13.86], [-7.944, -0.665, -13.883], [-7.933, -9.711, -13.761], [-7.948, -5.256, -13.726], [-10.588, -9.764, -12.656], [-6.673, -7.496, -12.604], [-6.436, -2.995, -12.578], [-2.483, -0.638, -12.629], [-2.541, -5.279, -12.561], [-5.203, -9.64, -12.538], [-5.188, -5.335, -12.528], [-9.254, -7.527, -12.514], [-1.252, -2.983, -12.483], [-5.207, -0.641, -12.484], [-3.666, -7.599, -11.394], [-7.81, -1.152, -11.423], [-3.86, -2.607, -11.324], [-8.238, -5.988, -10.575], [-6.434, -4.282, -10.316], [-9.701, -9.888, -10.18], [-2.208, -3.944, -10.123], [-5.942, -9.933, -10.056], [-3.824, -0.166, -10.051], [-4.18, -5.555, -9.956], [-11.847, -11.028, -9.531], [-5.995, -2.946, -8.094], [-6.09, -8.446, -8.041], [-9.94, -8.455, -8.029], [-8.042, -6.964, -8.145], [-1.984, -2.761, -7.928], [-4.016, -7.075, -8.018], [-4.027, -1.453, -7.997], [-7.939, -1.472, -7.907], [-8.019, -5.671, -6.015], [-10.024, -9.924, -6.015], [-4.01, -5.671, -6.015], [-6.015, -9.924, -6.015], [-4.01, 0.0, -6.015], [-6.015, -4.253, -6.015], [0.0, 0.0, -6.015], [-2.005, -4.253, -6.015], [-6.015, -2.835, -4.01], [-8.019, -7.088, -4.01], [-2.005, -2.835, -4.01], [-4.01, -7.088, -4.01], [-6.015, -8.506, -4.01], [-4.01, -1.418, -4.01], [-10.024, -8.506, -4.01], [-8.019, -1.418, -4.01], [-4.01, 0.0, -2.005], [-6.015, -4.253, -2.005], [0.0, 0.0, -2.005], [-2.005, -4.253, -2.005], [-4.01, -5.671, -2.005], [-6.015, -9.924, -2.005], [-8.019, -5.671, -2.005], [-10.024, -9.924, -2.005], [-6.015, -8.506, 0.0], [-4.01, -1.418, 0.0], [-10.024, -8.506, 0.0], [-8.019, -1.418, 0.0], [-2.005, -2.835, 0.0], [-4.01, -7.088, 0.0], [-6.015, -2.835, 0.0], [-8.019, -7.088, 0.0], [-4.01, -5.671, 2.005], [-6.015, -9.924, 2.005], [-8.019, -5.671, 2.005], [-10.024, -9.924, 2.005], [0.0, 0.0, 2.005], [-2.005, -4.253, 2.005], [-4.01, 0.0, 2.005], [-6.015, -4.253, 2.005], [-2.005, -2.835, 4.01], [-4.01, -7.088, 4.01], [-6.015, -2.835, 4.01], [-8.019, -7.088, 4.01], [-10.024, -8.506, 4.01], [-8.019, -1.418, 4.01], [-6.015, -8.506, 4.01], [-4.01, -1.418, 4.01], [0.0, 0.0, 6.015], [-2.005, -4.253, 6.015], [-4.01, 0.0, 6.015], [-6.015, -4.253, 6.015], [-8.019, -5.671, 6.015], [-10.024, -9.924, 6.015], [-4.01, -5.671, 6.015], [-6.015, -9.924, 6.015], [-8.053, -7.166, 7.905], [-4.031, -1.441, 7.971], [-4.004, -7.109, 8.054], [-8.009, -1.376, 8.1], [-1.999, -2.797, 7.999], [-6.036, -2.817, 8.034], [-6.019, -8.51, 8.049], [-10.049, -8.584, 8.058], [-7.967, -5.635, 9.739], [-4.153, 0.061, 9.86], [-7.846, 0.21, 10.014], [-3.945, -5.666, 10.044], [-1.965, -4.218, 9.992], [-6.055, -10.017, 10.023], [-6.008, -4.28, 10.088], [-9.944, -9.66, 10.225], [-7.55, -6.984, 11.765], [-4.039, -1.343, 11.935], [-2.218, -2.874, 12.093], [-6.575, -9.247, 12.323], [-3.576, -6.539, 12.433], [-7.577, -0.639, 12.442], [-6.787, -4.369, 12.525], [-9.893, -9.19, 13.713], [-5.824, -6.909, 13.764], [-5.734, -2.283, 13.787], [-1.816, -0.178, 13.782], [-9.788, -4.776, 13.876], [-4.47, -9.204, 13.912], [-8.545, -6.989, 13.999], [-4.48, -4.618, 13.982], [-8.445, -2.496, 13.986], [-4.448, 0.02, 14.021], [-7.05, -0.062, 15.02], [-3.045, -2.419, 15.038], [-3.059, -7.003, 15.061], [-7.138, -9.2, 15.08], [-7.079, -4.674, 15.147], [-5.139, -10.509, 15.75], [-1.106, -1.069, 15.75], [-5.146, -7.908, 15.764], [-5.147, -3.293, 15.777], [-5.127, -1.426, 15.779], [-5.128, -6.001, 15.781], [-9.149, -3.755, 15.82], [-9.144, -5.634, 15.847], [-9.165, -8.252, 15.885], [-9.17, -10.115, 15.883], [-3.208, -4.676, 16.413], [-3.189, -0.14, 16.416], [-7.2, -2.362, 16.43], [-7.189, -6.945, 16.444], [-11.217, -9.2, 16.458], [-5.799, -4.66, 17.7], [-9.816, -6.928, 17.722], [-5.816, -9.207, 17.691], [-5.801, -0.126, 17.706], [-1.795, -2.402, 17.681], [-4.469, -2.392, 17.796], [-8.478, -4.664, 17.832], [-4.479, -6.93, 17.796], [-8.479, -9.198, 17.854], [-0.468, -0.133, 17.776], [-3.077, -4.658, 19.098], [-7.088, -6.924, 19.108], [-11.106, -9.196, 19.097], [-3.08, -0.137, 19.091], [-7.087, -2.403, 19.09], [-5.132, -1.095, 19.741], [-9.146, -3.357, 19.736], [-5.131, -5.618, 19.741], [-9.147, -7.876, 19.759], [-5.141, -10.164, 19.728], [-9.146, -10.525, 19.748], [-1.123, -1.444, 19.724], [-5.131, -3.699, 19.739], [-9.141, -5.971, 19.762], [-5.142, -8.238, 19.731], [-7.199, -0.131, 20.358], [-3.173, -2.397, 20.394], [-7.183, -4.661, 20.404], [-3.186, -6.925, 20.382], [-7.196, -9.201, 20.383], [-5.78, -2.397, 21.675], [-1.772, -4.664, 21.688], [-5.792, -6.918, 21.677], [-9.813, -9.199, 21.666], [-1.786, -0.14, 21.657], [-4.466, -0.129, 21.786], [-8.48, -2.406, 21.768], [-4.465, -4.654, 21.785], [-8.477, -6.934, 21.811], [-4.502, -9.196, 21.782]]}, "structure_relaxed_in_r2scan": {"lattice_angstrom": [[-8.019, 0.0, 0.0], [-4.01, -11.341, 0.0], [0.739, -1.735, 38.239]], "species": ["Mo", "Mo", "Mo", "Mo", "Mo", "B", "B", "B", "B", "B", "B", "B", "B", "B", "B", "Mo", "Mo", "Mo", "Mo", "Mo", "Mo", "Ga", "Mo", "Mo", "Mo", "Mo", "Mo", "Mo", "Mo", "Mo", "As", "As", "Ga", "Ga", "As", "As", "As", "As", "Ga", "Ga", "Ga", "Ga", "Ga", "Ga", "As", "Ga", "As", "As", "As", "Ga", "As", "Ga", "As", "Ga", "As", "Ga", "As", "Ga", "As", "Ga", "As", "Ga", "As", "Ga", "As", "Ga", "As", "Ga", "As", "Ga", "As", "Ga", "As", "Ga", "As", "Ga", "As", "Ga", "As", "Ga", "As", "Ga", "As", "Ga", "As", "Ga", "As", "Ga", "As", "Ga", "As", "Ga", "As", "Ga", "As", "Ga", "As", "Ga", "As", "Ga", "As", "Ga", "As", "Ga", "As", "As", "As", "As", "As", "Ga", "Ga", "Ga", "Ga", "Ga", "Ga", "Ga", "Ga", "As", "As", "As", "As", "As", "As", "Ga", "Ga", "As", "As", "Ga", "Ga", "Mo", "Mo", "Mo", "Mo", "Mo", "Mo", "Mo", "Mo", "Mo", "Mo", "Mo", "Mo", "Mo", "Mo", "B", "B", "B", "B", "B", "B", "B", "B", "B", "B", "Mo", "Mo", "Mo", "Mo", "Mo", "Mo", "Mo", "Mo", "Mo", "Mo", "Mo", "Mo", "Mo", "Mo", "Mo", "Mo", "Mo", "Mo", "Mo", "Mo", "B", "B", "B", "B", "B", "B", "B", "B", "B", "B", "Mo", "Mo", "Mo", "Mo", "Mo", "Mo", "Mo", "Mo", "Mo", "Mo", "Mo", "Mo", "Mo", "Mo", "Mo"], "cartesian_positions_angstrom": [[-3.799, -9.756, -15.254], [-7.835, -7.48, -15.197], [-3.781, -5.208, -15.185], [-7.787, -2.95, -15.131], [-3.788, -0.641, -15.117], [-5.844, -8.779, -14.574], [-5.864, -6.174, -14.554], [-9.889, -8.459, -14.543], [-9.88, -6.529, -14.521], [-5.87, -4.275, -14.506], [-9.864, -11.014, -14.516], [-5.862, -1.615, -14.523], [-1.83, -1.979, -14.52], [-1.832, -3.93, -14.493], [-5.845, -10.667, -14.519], [-3.916, -7.481, -13.962], [-3.9, -2.946, -13.908], [-7.897, -0.646, -13.917], [-7.892, -9.681, -13.765], [-7.93, -5.23, -13.782], [-10.565, -9.726, -12.663], [-6.681, -7.46, -12.581], [-6.437, -2.985, -12.599], [-2.521, -0.602, -12.668], [-2.533, -5.248, -12.621], [-5.216, -9.627, -12.566], [-5.162, -5.292, -12.591], [-9.255, -7.474, -12.533], [-1.251, -2.966, -12.518], [-5.188, -0.631, -12.519], [-3.677, -7.536, -11.442], [-7.836, -1.122, -11.462], [-3.844, -2.729, -11.36], [-8.272, -6.033, -10.487], [-6.408, -4.332, -10.294], [-9.75, -9.905, -10.133], [-2.104, -4.009, -10.103], [-5.952, -9.916, -10.051], [-3.823, -0.156, -10.107], [-4.144, -5.52, -9.938], [-11.877, -11.046, -9.546], [-6.0, -2.961, -8.111], [-6.085, -8.463, -8.045], [-9.95, -8.472, -8.031], [-8.041, -6.994, -8.092], [-2.007, -2.767, -7.935], [-4.019, -7.074, -8.018], [-4.038, -1.45, -8.031], [-7.955, -1.483, -7.909], [-8.019, -5.671, -6.015], [-10.024, -9.924, -6.015], [-4.01, -5.671, -6.015], [-6.015, -9.924, -6.015], [-4.01, 0.0, -6.015], [-6.015, -4.253, -6.015], [0.0, 0.0, -6.015], [-2.005, -4.253, -6.015], [-6.015, -2.835, -4.01], [-8.019, -7.088, -4.01], [-2.005, -2.835, -4.01], [-4.01, -7.088, -4.01], [-6.015, -8.506, -4.01], [-4.01, -1.418, -4.01], [-10.024, -8.506, -4.01], [-8.019, -1.418, -4.01], [-4.01, 0.0, -2.005], [-6.015, -4.253, -2.005], [0.0, 0.0, -2.005], [-2.005, -4.253, -2.005], [-4.01, -5.671, -2.005], [-6.015, -9.924, -2.005], [-8.019, -5.671, -2.005], [-10.024, -9.924, -2.005], [-6.015, -8.506, 0.0], [-4.01, -1.418, 0.0], [-10.024, -8.506, 0.0], [-8.019, -1.418, 0.0], [-2.005, -2.835, 0.0], [-4.01, -7.088, 0.0], [-6.015, -2.835, 0.0], [-8.019, -7.088, 0.0], [-4.01, -5.671, 2.005], [-6.015, -9.924, 2.005], [-8.019, -5.671, 2.005], [-10.024, -9.924, 2.005], [0.0, 0.0, 2.005], [-2.005, -4.253, 2.005], [-4.01, 0.0, 2.005], [-6.015, -4.253, 2.005], [-2.005, -2.835, 4.01], [-4.01, -7.088, 4.01], [-6.015, -2.835, 4.01], [-8.019, -7.088, 4.01], [-10.024, -8.506, 4.01], [-8.019, -1.418, 4.01], [-6.015, -8.506, 4.01], [-4.01, -1.418, 4.01], [0.0, 0.0, 6.015], [-2.005, -4.253, 6.015], [-4.01, 0.0, 6.015], [-6.015, -4.253, 6.015], [-8.019, -5.671, 6.015], [-10.024, -9.924, 6.015], [-4.01, -5.671, 6.015], [-6.015, -9.924, 6.015], [-8.06, -7.163, 7.903], [-4.037, -1.441, 7.972], [-4.015, -7.103, 8.032], [-8.021, -1.362, 8.099], [-2.002, -2.801, 8.012], [-6.047, -2.816, 8.026], [-6.022, -8.505, 8.047], [-10.065, -8.566, 8.05], [-7.955, -5.594, 9.706], [-4.181, 0.094, 9.843], [-7.868, 0.226, 10.036], [-3.957, -5.698, 10.051], [-1.986, -4.234, 9.993], [-6.092, -9.982, 10.028], [-5.985, -4.235, 10.075], [-9.971, -9.636, 10.199], [-7.434, -6.942, 11.754], [-4.012, -1.248, 11.91], [-2.466, -3.018, 12.128], [-6.638, -9.299, 12.363], [-3.545, -6.691, 12.44], [-7.686, -0.535, 12.452], [-6.863, -4.409, 12.49], [-9.857, -9.211, 13.777], [-5.822, -6.932, 13.782], [-5.67, -2.369, 13.786], [-1.83, -0.199, 13.82], [-9.784, -4.737, 13.897], [-4.446, -9.213, 13.885], [-8.558, -6.961, 13.956], [-4.413, -4.67, 13.963], [-8.402, -2.496, 13.961], [-4.438, -0.028, 14.07], [-7.034, -0.089, 15.004], [-3.041, -2.416, 15.085], [-3.073, -6.997, 15.112], [-7.129, -9.22, 15.124], [-7.083, -4.705, 15.15], [-5.115, -10.501, 15.743], [-1.063, -1.08, 15.763], [-5.138, -7.943, 15.773], [-5.137, -3.345, 15.784], [-5.124, -1.461, 15.782], [-5.115, -6.011, 15.797], [-9.128, -3.754, 15.829], [-9.122, -5.682, 15.852], [-9.146, -8.24, 15.85], [-9.174, -10.123, 15.882], [-3.203, -4.689, 16.427], [-3.162, -0.158, 16.45], [-7.193, -2.385, 16.417], [-7.163, -6.951, 16.452], [-11.224, -9.214, 16.447], [-5.781, -4.689, 17.706], [-9.803, -6.947, 17.727], [-5.776, -9.216, 17.676], [-5.787, -0.144, 17.71], [-1.765, -2.409, 17.679], [-4.478, -2.406, 17.795], [-8.477, -4.671, 17.832], [-4.473, -6.947, 17.833], [-8.485, -9.202, 17.843], [-0.471, -0.145, 17.798], [-3.055, -4.667, 19.112], [-7.082, -6.943, 19.136], [-11.106, -9.209, 19.111], [-3.072, -0.142, 19.131], [-7.061, -2.423, 19.105], [-5.113, -1.111, 19.747], [-9.124, -3.363, 19.743], [-5.122, -5.64, 19.76], [-9.14, -7.895, 19.762], [-5.141, -10.18, 19.744], [-9.133, -10.532, 19.746], [-1.111, -1.439, 19.735], [-5.116, -3.712, 19.752], [-9.129, -5.98, 19.77], [-5.142, -8.25, 19.745], [-7.176, -0.137, 20.357], [-3.159, -2.421, 20.4], [-7.171, -4.663, 20.41], [-3.178, -6.946, 20.376], [-7.202, -9.214, 20.404], [-5.75, -2.408, 21.668], [-1.748, -4.669, 21.69], [-5.774, -6.929, 21.691], [-9.774, -9.215, 21.663], [-1.758, -0.155, 21.678], [-4.46, -0.141, 21.819], [-8.477, -2.407, 21.777], [-4.461, -4.676, 21.812], [-8.472, -6.947, 21.832], [-4.5, -9.208, 21.791]]}}], "notes_on_the_results": {"notes": ["at electron barriers under 0.23 eV the Fermi level is inside r²SCAN's own conduction band, whose electrons may hold the barrier up", "the search could add or remove atoms at the chemical potentials given, as if from a reservoir, and the interface energy includes what that gained; had the two crystals been their only source, with pure elements left over, the same cells would give 1.84 J/m², or less if those elements reacted in turn", "the calculated gap is 0.2 to 0.4 eV narrower than the measured one"]}, "run_times": ["structure search with the learned potential PET-MAD, 4 runs (196 to 227 atoms): 1,154 to 1,486 s each on 16 vCPUs (AMD EPYC).", "r²SCAN relaxation in our DFT code, 2 runs (216 to 227 atoms): 323 to 393 s each on 60 vCPUs (AMD EPYC, Intel Xeon).", "r²SCAN single point in our DFT code (227 atoms): 426 s on 60 vCPUs (AMD EPYC).", "r²SCAN single point in our DFT code, 3 runs (196 to 216 atoms): 99 to 296 s each on 60 vCPUs (AMD EPYC, Intel Xeon).", "r²SCAN relaxation in our DFT code, 2 runs (196 to 198 atoms): 456 to 483 s each on 16 vCPUs (AMD EPYC)."]}